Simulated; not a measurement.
{"formula": "Fr2UTe4", "space_group": "I4/mmm", "property": "electric field gradients and quadrupole couplings", "method": {"name": "r²SCAN+rVV10", "program": "dft", "known_error": "In our tests on 74 crystals, none a known magnet or with a U, 83 quadrupole couplings lay typically 10% from the measured ones, but small ones can be far off, and in four salts with nearly degenerate d orbitals Fe's Mössbauer splittings were mostly 1.6 to 3 times too large."}, "notes": ["The gradients are for atoms at rest. Vzz is the tensor's principal value of largest size. A site's number counts its element's sites in the structure's order.", "Spin–orbit coupling is left out, which can move the gradients at and beside U and Te. In our tests it moved some heavy elements' by next to nothing, and Bi's in Bi₂Se₃ by over half.", "We haven't compared a gradient at Fr with measurement, so the known error doesn't cover it.", "The gradients are those of the magnetic state, whose order, uneven filling of the orbitals or slight distortion can give a site a gradient or an asymmetry that the structure's symmetry forbids. Where it makes a site's atoms differ, the largest is given.", "The remaining notes are on the crystal's structure and ground state.", "Nearly all the compounds of Fr from which the hull is built are copies of like elements' compounds, so a missing competing phase is likelier than usual.", "A partly filled 5f shell has several states in r²SCAN, and a calculation can end in one that is up to 0.1 eV per atom above the lowest, with another gap and another ranking of the magnetic orders. In our tests, r²SCAN's volumes for metals with moments on uranium ran from 4% too small to 7% too large.", "DFT can miss strong correlation in the 5f bands of uranium, so the real states at the Fermi level may be quite different.", "r²SCAN+rVV10 can give a metal moments that are too large, or that the real one lacks, and can choose the wrong order."], "caution": "Some of these results are doubtful; see the notes after them.", "values": {"sites": {"Fr": {"Vzz_1e21_V_per_m2": 0.07, "asymmetry": 0.0, "Vzz_axis": "along c (towards a neighbouring Te)"}, "U": {"Vzz_1e21_V_per_m2": null}, "Te1": {"Vzz_1e21_V_per_m2": -14.7, "asymmetry": 0.85}, "Te2": {"Vzz_1e21_V_per_m2": -9.66, "asymmetry": 0.0}}}, "structure": {"cell": {"a": 5.879, "c": 19.243}, "sites": [["Fr", "4e", 0, 0, 0.3533], ["U", "2a", 0, 0, 0], ["Te", "4c", 0, 0.5, 0], ["Te", "4e", 0, 0, 0.1497]], "relaxed_in": "r²SCAN+rVV10", "starting_structure": "a guess, made by putting other elements into another crystal's structure, with its cell estimated from like compounds, by learned potentials and a fit to DFT's volumes"}, "ground_state": {"method": "r²SCAN+rVV10", "program": "dft", "energy_above_hull_meV_per_atom": 102, "magnetic_order": "ferrimagnetic", "kind_of_order_is_decided_in_this_method": false}, "notes_on_the_results": {"notes": ["In 10²¹ V/m², Vzz comes out as −23.0 (asymmetry 0.00) at U. That isn't given as a value, since the f shell may be partly filled, and this calculation can't be relied on for which of its orbitals are filled.", "At Fr, a coarser mesh of k-points changes the gradient by 10%.", "At Te1 and Te2, a coarser mesh of k-points may change the gradient by up to a quarter, or by 0.04 × 10²¹ V/m² where it is small.", "Where the asymmetry is near 1, Vzz's sign and axis say little.", "The remaining notes are on the crystal's structure and ground state.", "The ground state's moments on uranium are the spins alone, without the orbital moments that spin–orbit coupling brings. The real moments on uranium, and their order, may be quite different, and in many such metals they vanish.", "The magnetic order is undecided, since the lowest states are too close to rank with confidence.", "The ground state's bands, in r²SCAN+rVV10, touch or overlap only slightly, and that functional can close a real gap.", "Spin–orbit coupling takes the ground state's density of states at the Fermi level from 0.18 to 0.10 per eV per atom."]}, "run_times": {"this_property": ["r²SCAN+rVV10 single point with electric field gradients, 2 runs (7 atoms, spin-polarised): 56 s (576 k-points) and 2.4 min (1,200 k-points) on 16 vCPUs (Intel Xeon)."]}}